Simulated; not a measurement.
{"series": "The ions of MH(CO)4, in the gas", "what_changes": "the central atom, M", "about": "These values are gathered from the members' own records, and the series may have further members that aren't given here. A pair of members is compared in the methods that have both. The methods disagree on it if two put it in opposite orders, each by more than any stated margin, and it's otherwise too close to tell if one is within that margin. Signs are counted likewise. A percentage is null where the mean size is within the margin. Agreement between methods doesn't show that they're right.", "quantities": [{"quantity": "the vertical ionisation energy, in eV", "methods_and_checks": ["Single points in PySCF, in a triple-zeta basis with diffuse functions (quadruple zeta for CCSD(T)), on ωB97X-D3(BJ) structures, with a shared spin–orbit shift and, unless the value is vertical, zero-point energy. A member may never have been made. The check that follows covers only the members that are marked as within it. On 24 measured vertical ionisation energies of transition metals' compounds (d⁰ and d¹⁰ halides and oxides, metallocenes and two carbonyls), ωB97M-V is off by a mean of 0.22 eV (2.3%), which passes the limit of 5% that was set beforehand, as do its trends."], "members": [{"member": "MoH(CO)4", "note": "In ωB97M-V, MoH(CO)4⁺ at the neutral's structure is a mixture of spins (⟨S²⟩ is 0.23, against 0.00 for a pure singlet), and no energy is corrected for that.", "ωB97M-V": 7.78, "PBE0-D3(BJ)": 8.08, "r²SCAN-D4": 8.19, "B2GP-PLYP-D3(BJ)": 8.08, "CCSD(T)": 7.92}, {"member": "MnH(CO)4", "ωB97M-V": 8.56, "PBE0-D3(BJ)": 8.72, "r²SCAN-D4": 8.98, "B2GP-PLYP-D3(BJ)": 9.52, "CCSD(T)": 8.85}, {"member": "FeH(CO)4", "note": "ωB97M-V lies 0.33 eV outside the other functionals' range for this value, so the main value is unsure. In smaller compounds of transition metals where it did so, CCSD(T) usually lay towards the others.", "ωB97M-V": 8.06, "PBE0-D3(BJ)": 8.39, "r²SCAN-D4": 8.61, "B2GP-PLYP-D3(BJ)": 9.16}, {"member": "RuH(CO)4", "ωB97M-V": 7.67, "PBE0-D3(BJ)": 7.87, "r²SCAN-D4": 7.97, "B2GP-PLYP-D3(BJ)": 7.9}, {"member": "CoH(CO)4", "note": "The double hybrid lies 1.04 eV outside the other functionals' range for this value. Either side may be wrong, as where one determinant describes a species badly.", "ωB97M-V": 8.53, "PBE0-D3(BJ)": 8.71, "r²SCAN-D4": 9.06, "B2GP-PLYP-D3(BJ)": 10.1}, {"member": "RhH(CO)4", "ωB97M-V": 8.87, "PBE0-D3(BJ)": 8.99, "r²SCAN-D4": 9.09, "B2GP-PLYP-D3(BJ)": 9.23}, {"member": "IrH(CO)4", "ωB97M-V": 8.99, "PBE0-D3(BJ)": 9.12, "r²SCAN-D4": 9.15, "B2GP-PLYP-D3(BJ)": 9.22}], "agreement": {"margin": 0.05, "all methods": {"on_each_member's_sign": {"agree": 7, "disagree": 0}, "on_each_pair's_order": {"agree": 15, "disagree": 4, "too_close_to_tell": 2}}, "PBE0-D3(BJ) against ωB97M-V": {"on_each_member's_sign": {"agree": 7, "disagree": 0}, "on_each_pair's_order": {"agree": 20, "disagree": 0, "too_close_to_tell": 1}, "mean_difference": 0.203, "mean_absolute_difference_as_percent_of_the_mean_size": 2.4, "mean_absolute_difference_in_changes_between_members_as_percent_of_their_mean_size": 15.2}, "r²SCAN-D4 against ωB97M-V": {"on_each_member's_sign": {"agree": 7, "disagree": 0}, "on_each_pair's_order": {"agree": 19, "disagree": 0, "too_close_to_tell": 2}, "mean_difference": 0.37, "mean_absolute_difference_as_percent_of_the_mean_size": 4.4, "mean_absolute_difference_in_changes_between_members_as_percent_of_their_mean_size": 28.8}, "B2GP-PLYP-D3(BJ) against ωB97M-V": {"on_each_member's_sign": {"agree": 7, "disagree": 0}, "on_each_pair's_order": {"agree": 15, "disagree": 4, "too_close_to_tell": 2}, "mean_difference": 0.679, "mean_absolute_difference_as_percent_of_the_mean_size": 8.1, "mean_absolute_difference_in_changes_between_members_as_percent_of_their_mean_size": 96.7}, "CCSD(T) against ωB97M-V": {"on_each_member's_sign": {"agree": 2, "disagree": 0}, "on_each_pair's_order": {"agree": 1, "disagree": 0}, "mean_difference": 0.215, "mean_absolute_difference_as_percent_of_the_mean_size": 2.6, "mean_absolute_difference_in_changes_between_members_as_percent_of_their_mean_size": 19.2}}}, {"quantity": "the adiabatic ionisation energy, in eV", "methods_and_checks": ["Single points in PySCF, in a triple-zeta basis with diffuse functions (quadruple zeta for CCSD(T)), on ωB97X-D3(BJ) structures, with a shared spin–orbit shift and, unless the value is vertical, zero-point energy. A member may never have been made. Each ion has the lowest form that any start reached. Other isomers weren't searched for, and may lie lower. The check that follows covers only the members that are marked as within it. On 23 measured adiabatic ionisation energies of transition metals' compounds (small oxides, carbonyls, Cp compounds and three monofluorides), ωB97M-V is off by a mean of 0.22 eV (2.9%), which passes the limit of 5% that was set beforehand, as do its trends."], "members": [{"member": "MoH(CO)4", "ωB97M-V": 7.12, "PBE0-D3(BJ)": 7.34, "r²SCAN-D4": 7.48, "B2GP-PLYP-D3(BJ)": 7.32, "CCSD(T)": 7.22}, {"member": "MnH(CO)4", "note": "The methods disagree on the spin of MnH(CO)4⁺: the doublet is lower in r²SCAN-D4, by up to 0.24 eV. The relaxed MnH(CO)4⁺ is taken as the quartet in every method. ωB97M-V is 0.65 eV from CCSD(T) for this value, so the main value is unsure. Its own record has more doubts.", "ωB97M-V": 7.67, "PBE0-D3(BJ)": 8.06, "r²SCAN-D4": 8.84, "B2GP-PLYP-D3(BJ)": 9.09, "CCSD(T)": 8.32}, {"member": "FeH(CO)4", "note": "ωB97M-V lies 0.42 eV outside the other functionals' range for this value, so the main value is unsure. In smaller compounds of transition metals where it did so, CCSD(T) usually lay towards the others.", "ωB97M-V": 7.69, "PBE0-D3(BJ)": 8.1, "r²SCAN-D4": 8.42, "B2GP-PLYP-D3(BJ)": 9.0}, {"member": "RuH(CO)4", "ωB97M-V": 6.77, "PBE0-D3(BJ)": 7.02, "r²SCAN-D4": 7.2, "B2GP-PLYP-D3(BJ)": 7.02}, {"member": "CoH(CO)4", "note": "ωB97M-V lies 0.32 eV outside the other functionals' range for this value, so the main value is unsure. In smaller compounds of transition metals where it did so, CCSD(T) usually lay towards the others. The double hybrid lies 1.14 eV outside the other functionals' range for this value. Either side may be wrong, as where one determinant describes a species badly.", "ωB97M-V": 7.66, "PBE0-D3(BJ)": 7.99, "r²SCAN-D4": 8.55, "B2GP-PLYP-D3(BJ)": 9.7}, {"member": "RhH(CO)4", "ωB97M-V": 7.91, "PBE0-D3(BJ)": 8.12, "r²SCAN-D4": 8.32, "B2GP-PLYP-D3(BJ)": 8.39}, {"member": "IrH(CO)4", "ωB97M-V": 8.08, "PBE0-D3(BJ)": 8.28, "r²SCAN-D4": 8.38, "B2GP-PLYP-D3(BJ)": 8.36}], "agreement": {"margin": 0.05, "all methods": {"on_each_member's_sign": {"agree": 7, "disagree": 0}, "on_each_pair's_order": {"agree": 11, "disagree": 8, "too_close_to_tell": 2}}, "PBE0-D3(BJ) against ωB97M-V": {"on_each_member's_sign": {"agree": 7, "disagree": 0}, "on_each_pair's_order": {"agree": 17, "disagree": 0, "too_close_to_tell": 4}, "mean_difference": 0.287, "mean_absolute_difference_as_percent_of_the_mean_size": 3.8, "mean_absolute_difference_in_changes_between_members_as_percent_of_their_mean_size": 19.9}, "r²SCAN-D4 against ωB97M-V": {"on_each_member's_sign": {"agree": 7, "disagree": 0}, "on_each_pair's_order": {"agree": 12, "disagree": 5, "too_close_to_tell": 4}, "mean_difference": 0.613, "mean_absolute_difference_as_percent_of_the_mean_size": 8.1, "mean_absolute_difference_in_changes_between_members_as_percent_of_their_mean_size": 72.0}, "B2GP-PLYP-D3(BJ) against ωB97M-V": {"on_each_member's_sign": {"agree": 7, "disagree": 0}, "on_each_pair's_order": {"agree": 11, "disagree": 6, "too_close_to_tell": 4}, "mean_difference": 0.854, "mean_absolute_difference_as_percent_of_the_mean_size": 11.3, "mean_absolute_difference_in_changes_between_members_as_percent_of_their_mean_size": 160.5}, "CCSD(T) against ωB97M-V": {"on_each_member's_sign": {"agree": 2, "disagree": 0}, "on_each_pair's_order": {"agree": 1, "disagree": 0}, "mean_difference": 0.375, "mean_absolute_difference_as_percent_of_the_mean_size": 5.1, "mean_absolute_difference_in_changes_between_members_as_percent_of_their_mean_size": 100.0}}}, {"quantity": "the adiabatic electron affinity, in eV", "methods_and_checks": ["Single points in PySCF, in a triple-zeta basis with diffuse functions (quadruple zeta for CCSD(T)), on ωB97X-D3(BJ) structures, with a shared spin–orbit shift and, unless the value is vertical, zero-point energy. A member may never have been made. Each ion has the lowest form that any start reached. Other isomers weren't searched for, and may lie lower. The check that follows covers only the members that are marked as within it. On 36 measured adiabatic electron affinities of transition metals' compounds (mostly oxides and carbonyls, with only two halides), ωB97M-V is off by a mean of 0.20 eV (9.8%), which passes the limit of 12% that was set beforehand, as do its trends."], "members": [{"member": "MoH(CO)4", "ωB97M-V": 2.79, "PBE0-D3(BJ)": 2.94, "r²SCAN-D4": 3.06, "B2GP-PLYP-D3(BJ)": 3.16, "CCSD(T)": 3.03}, {"member": "MnH(CO)4", "note": "ωB97M-V is 0.38 eV from CCSD(T) for this value, so the main value is unsure.", "ωB97M-V": 1.95, "PBE0-D3(BJ)": 2.3, "r²SCAN-D4": 2.56, "B2GP-PLYP-D3(BJ)": 2.88, "CCSD(T)": 2.34}, {"member": "FeH(CO)4", "note": "The double hybrid lies 1.24 eV outside the other functionals' range for this value. Either side may be wrong, as where one determinant describes a species badly.", "ωB97M-V": 2.22, "PBE0-D3(BJ)": 2.47, "r²SCAN-D4": 2.81, "B2GP-PLYP-D3(BJ)": 4.06}, {"member": "RuH(CO)4", "ωB97M-V": 2.41, "PBE0-D3(BJ)": 2.57, "r²SCAN-D4": 2.71, "B2GP-PLYP-D3(BJ)": 2.86}, {"member": "CoH(CO)4", "note": "The double hybrid lies 1.03 eV outside the other functionals' range for this value. Either side may be wrong, as where one determinant describes a species badly. In the reference determinant of B2GP-PLYP-D3(BJ), CoH(CO)4⁻ is a mixture of spins (⟨S²⟩ is 1.33, against 0.75 for a pure doublet), which makes B2GP-PLYP-D3(BJ) less sure.", "ωB97M-V": 0.43, "PBE0-D3(BJ)": 0.68, "r²SCAN-D4": 0.88, "B2GP-PLYP-D3(BJ)": -0.6}, {"member": "RhH(CO)4", "ωB97M-V": 0.46, "PBE0-D3(BJ)": 0.73, "r²SCAN-D4": 0.94, "B2GP-PLYP-D3(BJ)": 0.59}, {"member": "IrH(CO)4", "ωB97M-V": 0.46, "PBE0-D3(BJ)": 0.7, "r²SCAN-D4": 0.87, "B2GP-PLYP-D3(BJ)": 0.54}], "agreement": {"margin": 0.05, "all methods": {"on_each_member's_sign": {"agree": 6, "disagree": 1}, "on_each_pair's_order": {"agree": 15, "disagree": 2, "too_close_to_tell": 4}}, "PBE0-D3(BJ) against ωB97M-V": {"on_each_member's_sign": {"agree": 7, "disagree": 0}, "on_each_pair's_order": {"agree": 18, "disagree": 0, "too_close_to_tell": 3}, "mean_difference": 0.239, "mean_absolute_difference_as_percent_of_the_mean_size": 15.6, "mean_absolute_difference_in_changes_between_members_as_percent_of_their_mean_size": 6.5}, "r²SCAN-D4 against ωB97M-V": {"on_each_member's_sign": {"agree": 7, "disagree": 0}, "on_each_pair's_order": {"agree": 17, "disagree": 1, "too_close_to_tell": 3}, "mean_difference": 0.444, "mean_absolute_difference_as_percent_of_the_mean_size": 29.0, "mean_absolute_difference_in_changes_between_members_as_percent_of_their_mean_size": 13.1}, "B2GP-PLYP-D3(BJ) against ωB97M-V": {"on_each_member's_sign": {"agree": 6, "disagree": 1}, "on_each_pair's_order": {"agree": 15, "disagree": 2, "too_close_to_tell": 4}, "mean_difference": 0.396, "mean_absolute_difference_as_percent_of_the_mean_size": 45.1, "mean_absolute_difference_in_changes_between_members_as_percent_of_their_mean_size": 83.4}, "CCSD(T) against ωB97M-V": {"on_each_member's_sign": {"agree": 2, "disagree": 0}, "on_each_pair's_order": {"agree": 1, "disagree": 0}, "mean_difference": 0.315, "mean_absolute_difference_as_percent_of_the_mean_size": 13.3, "mean_absolute_difference_in_changes_between_members_as_percent_of_their_mean_size": 17.9}}}, {"quantity": "the peak of the total cross section for ionisation by electrons, in Å²", "methods_and_checks": ["The binary-encounter-Bethe (BEB) model, on PySCF's Hartree–Fock orbitals with its threshold moved to DFT's ionisation energy, or on G₀W₀'s levels from ωB97X-D3(BJ). Both have core potentials beyond Ne. On 1 measured peak cross section of a transition metal's compound, BEB on Hartree–Fock's levels is off by 0.30 Å² (2.0%), but that is too few to judge."], "members": [{"member": "MoH(CO)4", "BEB on Hartree–Fock's levels": 15.9, "BEB on G₀W₀'s levels": 18.7}, {"member": "MnH(CO)4", "BEB on Hartree–Fock's levels": 13.7, "BEB on G₀W₀'s levels": 16.4}, {"member": "FeH(CO)4", "BEB on Hartree–Fock's levels": 13.2, "BEB on G₀W₀'s levels": 16.1}, {"member": "RuH(CO)4", "BEB on Hartree–Fock's levels": 14.9, "BEB on G₀W₀'s levels": 17.9}, {"member": "CoH(CO)4", "BEB on Hartree–Fock's levels": 13.4, "BEB on G₀W₀'s levels": 15.8}, {"member": "RhH(CO)4", "BEB on Hartree–Fock's levels": 15.4, "BEB on G₀W₀'s levels": 18.0}, {"member": "IrH(CO)4", "BEB on Hartree–Fock's levels": 15.6, "BEB on G₀W₀'s levels": 18.2}], "agreement": {"BEB on G₀W₀'s levels against BEB on Hartree–Fock's levels": {"on_each_member's_sign": {"agree": 7, "disagree": 0}, "on_each_pair's_order": {"agree": 20, "disagree": 1}, "mean_difference": 2.71, "mean_absolute_difference_as_percent_of_the_mean_size": 18.6, "mean_absolute_difference_in_changes_between_members_as_percent_of_their_mean_size": 18.3}}}, {"quantity": "the mean static electronic polarisability, in Å³", "methods_and_checks": ["ωB97M-V without its VV10 term, in PySCF, with all electrons in x2c-TZVPPall and diffuse functions. The polarisability is the electronic part alone, from the dipole in small static fields. The check that follows covers only the members that are marked as within it. On 16 measured polarisabilities (of hydrides, halides, three metallocenes and OsO4), ωB97M-V is off by a mean of 0.31 Å³ (3.6%), which passes the limit of 6% that was set beforehand, as do its trends."], "members": [{"member": "MoH(CO)4", "ωB97M-V": 17.0}, {"member": "MnH(CO)4", "ωB97M-V": 13.5}, {"member": "FeH(CO)4", "ωB97M-V": 13.5}, {"member": "RuH(CO)4", "ωB97M-V": 14.7}, {"member": "CoH(CO)4", "ωB97M-V": 13.0}, {"member": "RhH(CO)4", "ωB97M-V": 14.2}, {"member": "IrH(CO)4", "ωB97M-V": 14.6}]}]}